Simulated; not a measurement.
{"formula": "CaGeSe2", "space_group": "Pmc2_1", "property": "spin–orbit splittings at the band edges", "method": {"name": "r²SCAN with spin–orbit coupling", "program": "dft", "known_error": "In our tests on 11 semiconductors with no atom heavier than tellurium, r²SCAN's split-off energies were typically 5% under the measured ones (in Carrier and Wei, arXiv:cond-mat/0403409), while its gaps are usually too narrow, and its spin splittings have had only one test against measurement (Sakano et al., arXiv:1205.3005)."}, "notes": ["The bands, and so the gap, were made self-consistent with spin–orbit coupling, with no atom moved.", "Coordinates of k are in the reciprocal axes of the conventional cell."], "caution": "The crystal's structure or ground state is in some doubt; see the notes after the results.", "structure": {"cell": {"a": 4.114, "b": 4.12, "c": 11.305}, "sites": [["Ca", "2a", 0, 0.2045, 0], ["Ge", "2b", 0.5, 0.3682, 0.2322], ["Se", "2a", 0, 0.2401, 0.7232], ["Se", "2b", 0.5, 0.2963, 0.4469]], "relaxed_in": "r²SCAN", "starting_structure": "a calculated one from the Open Quantum Materials Database"}, "values": {"r²SCAN_gap_without_the_coupling_eV": 0.8, "r²SCAN_gap_with_the_coupling_eV": 0.74, "valence_top_at": "near k = (0.04, 0.5, 0)", "conduction_bottom_at": "near k = (0.03, 0.5, 0)", "valence_spin_splitting_meV": 20, "conduction_spin_splitting_meV": 21}, "ground_state": {"method": "r²SCAN", "program": "dft", "energy_above_hull_meV_per_atom": 64, "magnetic_order": "none"}, "notes_on_the_results": {"notes": ["Without the coupling, neither edge is a threefold level that lies clear of the other bands, so no split-off energy is given.", "Spins at the valence edge: the band's two branches lie 20 meV apart. The edge lies 0.064 Å⁻¹ from the zone-boundary point k = (0, 0.5, 0), where time reversal makes them meet, and 36 meV higher than the band there. That is more than the splitting, so the edge has been moved by something else, and no linear coefficient describes it. Close to that point the band's branches part by 2αk, with α of 0.29 eV Å across [0 0 1] and next to nothing along it, which doesn't count as the edge's.", "Spins at the conduction edge: the band's two branches lie 21 meV apart. The edge lies 0.048 Å⁻¹ from the zone-boundary point k = (0, 0.5, 0), where time reversal makes them meet, and 13 meV lower than the band there. The mean of the two branches is lower at the edge too, and without the coupling the edge already lies 0.03 Å⁻¹ from that point. So it has been moved by something besides the splitting, and no linear coefficient describes it. Close to that point the band's branches part by 2αk, with α of 0.25 eV Å along [1 0 0] and next to nothing across it, which doesn't count as the edge's.", "The remaining notes are on the crystal's structure and ground state.", "Started from a learned potential's guess instead, DFT relaxes the crystal into another form, with space group Pmc2_1 and 25.54 Å³ per atom, which is 24 meV per atom lower.", "Another structure of this formula, one from Alexandria in space group Pm, lies 25 meV per atom below the crystal.", "At its size, the gap in r²SCAN is typically 20 to 40% too narrow, by our tests, and can be under half the real one."]}, "run_times": {"this_property": ["r²SCAN+SOC single point with band energies (8 atoms, 50 k-points, with a search for the band edges over many further k-points): 46 s on 16 vCPUs (Intel Xeon)."]}}